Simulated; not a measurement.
{"step": "CH3CH2CH2* → CH3CH2CH* + H*", "face": "δ-Ni₂Si(100)", "about": "Part of a network of reactions for the thermal atomic layer deposition of Ni2Si on itself. The slab was cut from the crystal at rev-vdW-DF2's lattice (a = 5.016, b = 3.715, c = 7.040 Å), and is 6.9 Å thick, with its lowest 44% of atoms held and Ni outermost. In rev-vdW-DF2 it had the lowest surface energy, by only 1 to 3%, of 57 endings of 9 low-index faces that aren't polar, each in its smallest cell, at chemical potentials midway between those of the film's equilibria with its two neighbouring solids. In rev-vdW-DF2's tests of this slab with Cl, CO and an adatom, a finer k-mesh than the energies' moved an energy of adsorption by up to 0.007 eV (0.5%), a wider cell (where the site was the same) by 0.009 eV (0.7%), and more held layers by 0.07 eV (5.0%), where the percentages are of those energies' mean size. The film is taken to be this form of the crystal, though it may grow in another, or be amorphous.", "method": "Plane-wave PAW DFT in our DFT code. rev-vdW-DF2 made the structures and vibrations, from starts that learned potentials proposed, and r²SCAN+rVV10, optB88-vdW and RPBE are single points on those structures. optB88-vdW is close kin to rev-vdW-DF2, so their agreement shows little, and RPBE has no dispersion, so it binds large fragments too weakly. A star marks what is adsorbed. Each fragment is alone in its cell on a clean face, where a film that grows is crowded and rough. Energies are electronic, with no zero-point energy unless they say so. The slab is Ni48Si24, with its lowest 32 atoms held, in a cell of 1.05 nm² by 22.5 Å, with a dipole correction. Its k-mesh is 2×2 shifted for structures and 3×3 for energies, which are extrapolated from a Gaussian smearing of 0.2 eV. Each energy had a search for lower electronic states. rev-vdW-DF2's also tested for a magnet, and the other methods have spin only where it found one. Wavenumbers are with the slab held still, so by the reduced mass the stretch of a bond to one of its atoms is too low, by up to about half where that atom is much the lighter. Reactants and products are each at their lowest found, and apart, from runs that aren't among those timed here. Atoms count as bonded within 1.22 times the sum of their covalent radii plus 0.1 Å, and hollows of different stacking aren't told apart.", "search": "The learned potential PET-MAD began 18 scans and 40 guesses with the bonds half made, and refined the lowest, which it also tried at 24 other places. Another learned potential climbed from 32 copies of the lowest tops. DFT tried 4 of the lowest paths, and a lower one may exist. Moves between sites and conformers are taken to be faster than the step. One calculator jumped between all these structures, which is the likely cause of any warning on its trajectory's energy.", "known_errors": ["Against 15 barriers of small molecules on Ru, Rh, Ir and NiAl, derived from measurements (three are those of functionals that match molecular beams, one of them RPBE), the mean absolute error was 0.41 eV (46% of the mean size) in rev-vdW-DF2, 0.50 (55%) in r²SCAN+rVV10, 0.35 (39%) in optB88-vdW and 0.16 (18%) in RPBE. On average rev-vdW-DF2 put the 7 from the gas 0.56 eV (77%) too low, the 5 splittings on the surface 0.29 eV (31%) too low and the 3 recombinations 0.28 eV (22%) too high. In rev-vdW-DF2, 29 differences between them of over 0.2 eV (0.87 on average) were 58% off, and 86% had the right sign. So rev-vdW-DF2 missed our pass mark (0.2 eV and 25%, with differences under 50% off and 85% right in sign). RPBE met it. Trends between faces are barely tested. No measured case had a halogen, a precursor or a large ligand, or was on Mo or a silicide.", "A random 162 steps were searched again on PET-MAD alone, about three times as hard and from another seed. In rev-vdW-DF2 its top was over 0.1 eV lower (about 14% of a typical barrier) in 24, and that much higher in 11. Only 10 of the lower ones were converged saddles that lead to the products, and those were at most 0.5 eV lower.", "As a test of the program alone, VASP made r²SCAN+rVV10 single points on the same structures for 1099 steps of smaller fragments without spin. Its barriers differed from our DFT code's by a mean 0.004 eV (0.6% of their mean size), and by at most 0.03."], "outcome": "The top is a saddle that was converged on DFT's forces, with a negative curvature along its mode. DFT relaxations from its two sides gave the structures before and after it. Those could stop at 0.05 eV/Å, so either may be a shelf and no true minimum.", "top_above_the_reactants_eV": {"rev-vdW-DF2": 0.63, "r²SCAN+rVV10": 0.66, "optB88-vdW": 0.64, "RPBE": 0.75, "range": "0.12 eV, 18% of their mean size (0.03 eV without RPBE)"}, "reaction_energy_eV": {"rev-vdW-DF2": 0.32, "r²SCAN+rVV10": 0.37, "optB88-vdW": 0.33, "RPBE": 0.4, "range": "0.08 eV, 23% of their mean size (0.05 eV without RPBE)", "signs": "agree"}, "rates": {"about": "By transition-state theory, at kT/h over the highest in free energy of the top and the two sides, with no tunnelling, diffusion or count of equivalent paths. Where two fragments meet, a constant is per site, and is to be multiplied by both coverages. The adsorbate's atoms vibrate harmonically on a rigid slab, with imaginary modes and those under 50 cm⁻¹ raised to that, which understates the entropy of what is loosely bound.", "°C": [200, 300, 400], "forward": {"rev-vdW-DF2_zero_point_change_to_the_top_eV": -0.14, "rev-vdW-DF2_prefactor_over_the_top_at_300_°C_per_s": "7.0e+12", "log10_rate_constant_per_s": {"rev-vdW-DF2": [7.6, 8.6, 9.3], "r²SCAN+rVV10": [7.2, 8.2, 9.0], "optB88-vdW": [7.5, 8.5, 9.2], "RPBE": [6.3, 7.5, 8.3], "range": [1.3, 1.1, 1.0], "range_without_RPBE": [0.4, 0.4, 0.3]}}, "backward": {"rev-vdW-DF2_zero_point_change_to_the_top_eV": -0.01, "rev-vdW-DF2_prefactor_over_the_top_at_300_°C_per_s": "7.3e+12", "log10_rate_constant_per_s": {"rev-vdW-DF2": [9.7, 10.3, 10.7], "r²SCAN+rVV10": [9.8, 10.4, 10.8], "optB88-vdW": [9.6, 10.2, 10.7], "RPBE": [9.2, 9.9, 10.4], "range": [0.6, 0.5, 0.4], "range_without_RPBE": [0.2, 0.2, 0.1]}}}, "in_rev-vdW-DF2": {"apart": {"CH3CH2CH2*": "C to 1 Ni and 1 Si; H to 1 Ni", "CH3CH2CH*": "C to 1 Ni and 1 Si", "H*": "H to 2 Ni"}, "along_the_path": {"before": {"eV_against_the_top_on_the_structures_mesh": -0.61, "parting_C1–H2_Å": 1.16, "bonded": "C to 1 Ni and 1 Si; H to 1 Ni"}, "top": {"eV_against_the_top_on_the_structures_mesh": 0.0, "parting_C1–H2_Å": 1.97, "bonded": "C to 1 Ni and 1 Si; H to 1 Ni"}, "after": {"eV_against_the_top_on_the_structures_mesh": -0.21, "parting_C1–H2_Å": 3.17, "bonded": "C to 1 Ni and 1 Si; H to 2 Ni"}}, "at_the_top": {"bonds_to_the_slab_Å": {"C1–Si(s)": [1.9], "C1–Ni(s)": [2.02], "H2–Ni(s)": [1.47]}, "own_bonds_Å": {"C1–C4": 1.52, "C4–C7": 1.53}, "bader_charge_e": -0.77, "bader_charges_e": {"C1": -0.77, "C4": 0.07, "C7": 0.02}, "work_function_eV": {"clean": 4.95, "with_it": 4.74}, "d_band_centre_of_the_bonded_atoms_when_clean_eV": -1.33, "largest_move_of_a_slab_atom_Å": 0.13, "wavenumbers_cm-1": "359i 58 92 115 202 226 268 336 464 557 765 862 888 996 1025 1065 1189 1243 1285 1352 1418 1433 1441 1955 2900 2919 2931 2970 2986 3002", "structure_Å": "C1 0.00 0.00 1.22; H2 1.24 1.49 1.54; H3 -0.83 0.57 1.66; C4 0.59 -0.99 2.21; H5 1.05 -0.43 3.04; H6 1.41 -1.56 1.73; C7 -0.46 -1.95 2.76; H8 -0.02 -2.63 3.51; H9 -0.90 -2.56 1.95; H10 -1.29 -1.40 3.24; Si(s) -0.41 -0.50 -0.56; Ni(s) 1.18 1.19 0.10"}}, "run_times": ["a search for a fragment's poses with the learned potential PET-MAD (82 atoms): 601 s on 16 vCPUs (AMD EPYC).", "a search for a step's saddles with the learned potential PET-MAD (82 atoms): 878 s on 16 vCPUs (AMD EPYC).", "rev-vdW-DF2 search for a saddle and its ends in our DFT code, with the learned potential PET-MAD choosing the steps, 2 runs (82 atoms): 355 to 598 s each on 16 vCPUs (AMD EPYC, Intel Xeon).", "rev-vdW-DF2 relaxation of a slab in our DFT code (72 atoms): 23 s on 16 vCPUs (AMD EPYC).", "rev-vdW-DF2 single point on a slab in our DFT code, with a search for lower electronic states, 3 runs (72 to 82 atoms): 21 to 281 s each on 16 vCPUs (AMD EPYC).", "r²SCAN+rVV10 single point on a slab in our DFT code, with a search for lower electronic states, 2 runs (72 to 82 atoms): 89 to 116 s each on 16 vCPUs (AMD EPYC).", "optB88-vdW single point on a slab in our DFT code, with a search for lower electronic states, 2 runs (72 to 82 atoms): 32 to 80 s each on 16 vCPUs (AMD EPYC).", "RPBE single point on a slab in our DFT code, with a search for lower electronic states, 2 runs (72 to 82 atoms): 26 to 38 s each on 16 vCPUs (AMD EPYC).", "searches for saddles and their ends with a learned potential, and not DFT (82 atoms): 7 s on one shared H100.", "rev-vdW-DF2 force constants of an adsorbate by finite differences in our DFT code, 2 runs (82 atoms): 1,033 to 1,060 s each on 16 vCPUs (Intel Xeon)."]}